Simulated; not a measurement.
{"formula": "Ba2Ca2P2O", "space_group": "I4/mmm", "property": "large polarons", "method": {"name": "r²SCAN+rVV10, by Fröhlich's model and Feynman's solution of it, from the band masses, the Born charges and the vibrations at Γ, with the response to a field in r²SCAN", "program": "dft", "known_error": "In our tests on six simple semiconductors and halides, the electrons' coupling lay within 20% of the value that follows from measurements in five (listed by Devreese, arXiv:cond-mat/0004497) and was half of it in CuCl (whose measured phonon we took from memory), and holes, edges of d or f bands and compounds of Pb, Bi or Po weren't tested."}, "notes": ["Masses are in electron masses, at the polar phonons' energy from each band edge, and α is the Fröhlich coupling. The model leaves out short-range forces, which can trap a carrier whatever its α.", "Here k is in the reciprocal vectors of the cell that is given."], "caution": "Some of these results are doubtful; see the notes after them.", "structure": {"cell": {"a": 4.629, "c": 16.609}, "sites": [["Ba", "4e", 0, 0, 0.1706], ["Ca", "4c", 0, 0.5, 0], ["P", "4e", 0, 0, 0.3759], ["O", "2a", 0, 0, 0]], "relaxed_in": "r²SCAN+rVV10", "starting_structure": "a calculated one, made by putting other elements into a structure from the Materials Project or the Crystallography Open Database and relaxing it with the learned potential PET-OMat"}, "values": {"electron_frohlich_coupling": 1.03, "electron_polaron_binding_meV": 37, "electron_polaron_mass_m_e": 0.32, "hole_frohlich_coupling": 1.25, "hole_polaron_binding_meV": 45, "hole_polaron_mass_m_e": 0.49, "mean_longitudinal_polar_phonon_meV": 36}, "ground_state": {"method": "r²SCAN+rVV10", "program": "dft", "energy_above_hull_meV_per_atom": 0, "magnetic_order": "none"}, "notes_on_the_results": {"notes": ["ε∞ is 7.13 and ε₀ is 21.8, and 1/ε∞ − 1/ε₀, as a mean over directions, is 0.0949. The longitudinal polar modes that screen most lie between 29 and 51 meV.", "Electrons, at the zone-boundary point k = (0, 0, 1): the conductivity mass is 0.26, and α uses ⟨√m⟩² = 0.29. Summed over the polar modes, α is 1.03, and with a mean phonon of 36 meV the length √(ħ/2mω) is 19.1 Å. The polaron is bound by 37.2 meV, and its mass is 0.32. With the band's anisotropy, the coupling is taken to add to the polaron's mass as α = 1.20 would in a round band. By direction and band, the masses run from about 0.18 to 1.1 or more, so one mass stands for them only roughly.", "Holes, at the zone-boundary point k = (0, 0, 1): the conductivity mass is 0.37, and α uses ⟨√m⟩² = 0.43, over 2 bands. Summed over the polar modes, α is 1.25, and with a mean phonon of 36 meV the length √(ħ/2mω) is 15.8 Å. The polaron is bound by 45.0 meV, and its mass is 0.49. With the band's anisotropy, the coupling is taken to add to the polaron's mass as α = 1.48 would in a round band. By direction and band, the masses run from about 0.15 to 1.8 or more, so one mass stands for them only roughly.", "With so narrow a calculated gap, ε∞ and a light band's mass can be far off, and the polarons' values with them.", "The remaining notes are on the crystal's structure and ground state.", "At its size, the gap in r²SCAN+rVV10 is typically 20 to 40% too narrow, by our tests, and can be under half the real one."]}, "run_times": {"this_property": ["r²SCAN+rVV10 finite-difference Γ-point phonons with their ground state (7 atoms, 243 k-points): 38 s on 16 vCPUs (AMD EPYC).", "r²SCAN DFPT permittivity and Born charges with their ground state (7 atoms, 243 k-points, further k-points of its own for the field's response): 37 s on 16 vCPUs (AMD EPYC).", "r²SCAN+rVV10 single point with band energies (7 atoms, 147 k-points, bands at 49 k-points): 11 s on 4 vCPUs (AMD EPYC).", "Together these used 21 vCPU-minutes."]}}